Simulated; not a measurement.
{"subject": "Diffusion of one Zr adatom at a B step (with a triangular microfacet) of Co(0001)", "series": ["Adatoms at a B step (with a triangular microfacet) of Co(0001), in which the adatom changes", "Zr adatoms at a B step (with a triangular microfacet) of metals' close-packed faces, in which the substrate's metal changes"], "substrate": "The cell has Co₁₀₈ and one adatom, in 7.55 × 17.90 Å at 90°, and is 24.6 Å high. It was cut from the hcp crystal (a = 2.516 Å in RPBE, and r²SCAN+rVV10's c/a of 1.626), with close-packed rows along x, and its lowest 54 atoms are held. The slab is the vicinal (1 0 -1 8) face, whose straight steps have no kinks and lie only four or five rows apart. In RPBE the slab's moments of over 0.3 μB are all parallel. The clean slab was relaxed in each semilocal method, also from one random shake, which found nothing lower by over 0.02 eV. No other reconstruction was tried, whatever the real face does.", "method": {"RPBE": "Plane-wave PAW in the DFT code, with a cutoff of 420 eV (the middle of a smooth one), 4 × 2 k-points shifted off Γ, Gaussian smearing of 0.15 eV extrapolated to zero, and a dipole correction. Spin is collinear, with a free moment. Each site and saddle is converged to 0.03 eV/Å on DFT's own forces, and each saddle's DFT curvature along its path is negative or nearly zero, unless a doubt says otherwise. Forces had an SCF tolerance of 1e-6 eV an atom, which is looser than the default. Each energy had the default, and the program's search for lower electronic states. In a magnetic slab that search keeps the order of the slab's moments.", "r²SCAN+rVV10": "Converged in the same way at its own lattice constant (-2.1%), with a cutoff of 510 eV. RPBE's points didn't give its barriers, so it had a search of its own, from those paths.", "search": "The learned potential PET-OMat-S v1.0.0, corrected to this case's 118 RPBE points, proposed the structures. From 16 unlike places it found 7 sites and traced 7 paths between sites, and 1 exchange with one surface atom, of which DFT followed the lowest if it came within about 0.6 eV of the hops. Every energy here is DFT's, but which sites a saddle joins, and the stability of each point in other directions, rest on that corrected potential.", "left_out": "The energies have no zero-point or thermal part, and no spin–orbit coupling. The cell is neutral, and the surface has no defects but those named."}, "known_errors": ["Against 5 measured barriers along steps, r²SCAN+rVV10's median error is 35% (0.27 eV), and against 10 measured Ehrlich–Schwoebel barriers it is 0.15 eV (120% of their mean size), with 0.68 eV the worst. PBEsol's are 39% and 136%, and RPBE's 30% and 98%. Always guessing the median measured value would err by 18% and 0.05 eV (44%), so both miss our marks. It was noticed afterwards that one measured descent probably counts from a trap at the step's brink. Counted so, r²SCAN+rVV10's median error falls to 0.10 eV (85%), which still misses. Real steps have kinks, at which descent can be easier. On flat faces, mostly of metals, r²SCAN+rVV10's barriers have a median error of 26% against 87 measurements, which misses our mark of 20%.", "Against 26 measured adsorption energies of metal atoms, nearly all on metals, r²SCAN+rVV10's median error is 26% (0.53 eV; always guessing the measured median gives 15%), and it binds too strongly in 21. That misses our mark of 10%.", "A harder search from other starts, begun on another potential, was made for 7 random cases of this sort (1 slower one had not ended, and may do worse). It changed none of 27 barriers by over 0.03 eV, and 1 more had a value in only one of the searches. Rearranged structures are only met by chance, and it met one over 0.1 eV below the usual search's lowest in none of those cases.", "In 4 random cases at steps, one more layer with a finer k-mesh and more vacuum changed barriers by a mean of 0.02 eV (4% of their mean size) and at most 0.05 eV, and adsorption energies by a mean of 0.01 eV (1% or less of their mean size) and at most 0.01 eV. It changed one case's Ehrlich–Schwoebel barriers by more, from +0.09 to -0.06 eV by a hop, and from -0.07 to -0.16 by exchange. Wider terraces weren't tried. "], "meanings": "An adsorption energy is from the clean slab and the free atom, and is negative where the atom binds. The terrace's hop runs along the step, between the first and second rows behind the edge's own. A barrier for descending counts from the lowest site at the brink, or from the terrace's if the brink has none. An Ehrlich–Schwoebel barrier is the descent's saddle less that of the terrace's hop. In an exchange the adatom takes the place of an atom of the edge, and pushes it out to the step's foot. Exchange on the terrace and along the foot isn't covered, though on some (100) faces it is the terrace's easier move.", "doubts": ["Some of these results are doubtful; see the notes after them."], "energies_eV": {"barrier for hopping on the terrace": {"RPBE": 0.163, "r²SCAN+rVV10": 0.143}, "barrier for hopping along the step's foot": {"RPBE": 0.099, "r²SCAN+rVV10": 0.058}, "barrier for descending by a hop": {"RPBE": 0.912, "r²SCAN+rVV10": 1.079}, "Ehrlich–Schwoebel barrier, by a hop": {"RPBE": 0.945, "r²SCAN+rVV10": 1.121}, "barrier for descending by exchange": {"RPBE": 0.429, "r²SCAN+rVV10": 0.357}, "Ehrlich–Schwoebel barrier, by exchange": {"RPBE": 0.462, "r²SCAN+rVV10": 0.399}, "energy at the step's foot, from the terrace": {"RPBE": -0.501, "r²SCAN+rVV10": -0.586}, "adsorption energy at the step's foot": {"RPBE": -6.236, "r²SCAN+rVV10": -6.606}}, "rates_per_second": {"about": "At 25, 100, 250 and 400 °C, for crossing one copy of that saddle from the site that its barrier counts from, by transition-state theory with no tunnelling or recrossing. Every method takes RPBE's prefactors, which treat the adatom alone, on a held slab, as a quantum harmonic oscillator. The prefactors haven't been checked against measurements, and an error of 0.1 eV in a barrier changes a rate 49-fold at 25 °C and 5.6-fold at 400 °C.", "hopping on the terrace": {"prefactor": "2.4e12, 2.3e12, 2.3e12, 2.3e12 (from vibrations of 2.0, 2.1 and 6.2 THz at the site, and 1.8 and 6.1 THz across the saddle)", "note": "The barrier is under 3 kT from 400 °C in RPBE and r²SCAN+rVV10. The motion is then no longer by separate hops, and the rate is only a scale.", "RPBE": "4.1e9, 1.5e10, 6.3e10, 1.4e11", "r²SCAN+rVV10": "9.0e9, 2.8e10, 9.8e10, 2.0e11"}, "hopping along the step's foot": {"prefactor": "1.5e12, 1.5e12, 1.5e12, 1.5e12 (from vibrations of 1.6, 3.0 and 5.2 THz at the site, and 3.4 and 5.0 THz across the saddle)", "RPBE": "3.1e10, 6.8e10, 1.6e11, 2.7e11", "r²SCAN+rVV10": "1.5e11, 2.4e11, 4.1e11, 5.4e11"}, "descending by a hop": {"prefactor": "1.8e12, 1.8e12, 1.8e12, 1.8e12 (from vibrations of 1.7, 2.3 and 6.1 THz at the site, and 2.4 and 5.8 THz across the saddle)", "RPBE": "6.8e-4, 8.5e-1, 2.9e3, 2.6e5", "r²SCAN+rVV10": "1.0e-6, 4.7e-3, 7.1e1, 1.5e4"}, "descending by exchange": {"prefactor": "2.4e12, 2.3e12, 2.3e12, 2.3e12 (assumed to be that for hopping on the terrace, so these rates may be tenfold off or more)", "RPBE": "1.3e5, 3.8e6, 1.7e8, 1.4e9", "r²SCAN+rVV10": "2.2e6, 3.5e7, 8.5e8, 5.0e9"}}, "sites_and_saddles_in_RPBE": {"terrace site": {"nearest_neighbours_A": "1 Co at 2.37, 2 Co at 2.38", "distance_beyond_the_edge's_row_A": -3.58, "height_over_the_edge's_row_A": 1.9, "most_displaced_atom_of_the_slab": "Co, by 0.06 Å", "adatom's_Bader_charge_e": 1.02, "adatom's_Hirshfeld_moment_muB_along_the_top_layer's": -0.8, "change_in_the_work_function_eV": -0.68, "atoms_around_the_adatom_A": "Zr 0.00 0.00 0.00; Co 0.00 1.88 -1.44; Co -1.31 -0.32 -1.96; Co 1.31 -0.32 -1.96; Co 0.00 -2.38 -2.39; Co -2.50 1.79 -1.42; Co 2.50 1.79 -1.42; Co 0.00 0.88 -3.72"}, "saddle on the terrace": {"energy_over_the_terrace_site_eV": 0.163, "nearest_neighbours_A": "1 Co at 2.34, 1 Co at 2.41, 1 Co at 2.42", "distance_beyond_the_edge's_row_A": -2.99, "height_over_the_edge's_row_A": 1.95, "most_displaced_atom_of_the_slab": "Co, by 0.06 Å", "adatom's_Bader_charge_e": 1.01, "adatom's_Hirshfeld_moment_muB_along_the_top_layer's": -0.83, "change_in_the_work_function_eV": -0.72, "adatom's_rough_share_of_the_motion_along_the_path": 0.89, "atoms_around_the_adatom_A": "Zr 0.00 0.00 0.00; Co 0.02 -0.90 -2.16; Co -1.27 1.27 -1.60; Co 1.31 1.27 -1.60; Co -2.49 -0.85 -2.08; Co 2.53 -0.85 -2.08; Co 0.02 3.31 -1.21; Co -1.24 0.31 -3.90; Co 1.28 0.31 -3.90; Co -1.24 -2.96 -2.61; Co 1.27 -2.96 -2.61; Co 0.02 2.45 -3.41"}, "site at the brink": {"energy_over_the_terrace_site_eV": 0.195, "nearest_neighbours_A": "2 Co at 2.35, 1 Co at 2.46", "distance_beyond_the_edge's_row_A": -1.56, "height_over_the_edge's_row_A": 1.89, "most_displaced_atom_of_the_slab": "Co, by 0.07 Å", "adatom's_Bader_charge_e": 0.98, "adatom's_Hirshfeld_moment_muB_along_the_top_layer's": -0.87, "change_in_the_work_function_eV": -0.71, "atoms_around_the_adatom_A": "Zr 0.00 0.00 0.00; Co 1.32 -0.17 -1.93; Co -1.33 -0.17 -1.93; Co 0.00 1.97 -1.47; Co 0.00 -2.24 -2.36; Co 2.50 1.92 -1.46; Co -2.50 1.92 -1.46; Co 0.00 1.05 -3.68; Co 2.52 -2.25 -2.39; Co -2.52 -2.25 -2.39"}, "saddle of the descent by a hop": {"energy_over_the_terrace_site_eV": 1.107, "nearest_neighbours_A": "2 Co at 2.22", "distance_beyond_the_edge's_row_A": 0.57, "height_over_the_edge's_row_A": 1.65, "most_displaced_atom_of_the_slab": "Co, by 0.10 Å", "adatom's_Bader_charge_e": 0.91, "adatom's_Hirshfeld_moment_muB_along_the_top_layer's": -0.74, "change_in_the_work_function_eV": -0.75, "adatom's_rough_share_of_the_motion_along_the_path": 0.95, "atoms_around_the_adatom_A": "Zr 0.00 0.00 0.00; Co 1.35 -0.21 -1.75; Co -1.35 -0.21 -1.75; Co 0.00 -2.25 -2.11; Co 0.00 1.07 -3.37; Co -2.51 -2.29 -2.16; Co 2.52 -2.29 -2.16; Co -3.77 -0.15 -1.71"}, "saddle of the descent by exchange": {"energy_over_the_terrace_site_eV": 0.625, "nearest_neighbours_A": "2 Co at 2.42, 1 Co at 2.43, 2 Co at 2.80", "distance_beyond_the_edge's_row_A": -0.51, "height_over_the_edge's_row_A": 1.14, "most_displaced_atom_of_the_slab": "Co, by 1.61 Å, with its neighbours 2 Co at 2.37, 1 Co at 2.40, 1 Zr at 2.43 Å", "adatom's_Bader_charge_e": 1.06, "adatom's_Hirshfeld_moment_muB_along_the_top_layer's": -0.66, "change_in_the_work_function_eV": -0.52, "adatom's_rough_share_of_the_motion_along_the_path": 0.46, "atoms_around_the_adatom_A": "Zr 0.00 0.00 0.00; Co 1.32 -1.40 -1.46; Co -1.33 -1.40 -1.46; Co -0.01 2.33 -0.68; Co 2.50 0.82 -0.96; Co -2.50 0.83 -0.96; Co 0.00 -0.14 -3.11; Co 1.25 2.01 -2.66; Co -1.26 2.01 -2.67; Co 0.00 -3.43 -1.90; Co 2.51 -0.14 -3.18; Co -2.51 -0.14 -3.18"}, "site at the step's foot": {"energy_over_the_terrace_site_eV": -0.501, "nearest_neighbours_A": "2 Co at 2.48, 1 Co at 2.50, 2 Co at 2.70", "distance_beyond_the_edge's_row_A": 2.34, "height_over_the_edge's_row_A": 0.0, "most_displaced_atom_of_the_slab": "Co, by 0.10 Å", "adatom's_Bader_charge_e": 1.14, "adatom's_Hirshfeld_moment_muB_along_the_top_layer's": -0.77, "change_in_the_work_function_eV": -0.38, "atoms_around_the_adatom_A": "Zr 0.00 0.00 0.00; Co 1.30 1.12 -1.78; Co -1.30 1.12 -1.79; Co 0.00 -1.07 -2.26; Co -1.26 -2.33 -0.50; Co 1.27 -2.33 -0.50; Co 0.00 3.16 -1.29; Co -2.49 -1.02 -2.10; Co 2.50 -1.02 -2.10; Co 0.00 0.81 -3.87"}, "saddle along the step's foot": {"energy_over_the_terrace_site_eV": -0.403, "nearest_neighbours_A": "1 Co at 2.31, 1 Co at 2.36, 2 Co at 2.74", "distance_beyond_the_edge's_row_A": 2.24, "height_over_the_edge's_row_A": 0.1, "most_displaced_atom_of_the_slab": "Co, by 0.14 Å", "adatom's_Bader_charge_e": 1.15, "adatom's_Hirshfeld_moment_muB_along_the_top_layer's": -0.69, "change_in_the_work_function_eV": -0.42, "adatom's_rough_share_of_the_motion_along_the_path": 0.96, "atoms_around_the_adatom_A": "Zr 0.00 0.00 0.00; Co 0.00 1.28 -1.93; Co 0.00 -2.29 -0.57; Co -1.25 -0.91 -2.25; Co 1.26 -0.91 -2.25; Co -2.51 1.18 -1.78; Co 2.52 1.18 -1.78; Co -2.49 -2.12 -0.57; Co 2.50 -2.12 -0.57; Co -1.26 3.30 -1.36; Co 1.26 3.30 -1.36; Co 0.00 -3.08 -2.81"}}, "clean_surface": {"work_function_eV": {"RPBE": 4.44, "r²SCAN+rVV10": 4.71}, "largest_Hirshfeld_moment_of_an_atom_muB": {"RPBE": 1.9, "r²SCAN+rVV10": 2.01}}, "free_atom": {"moment_muB": {"RPBE": 2.0, "r²SCAN+rVV10": 4.0}, "note": "Each is that method's lowest state, while the real atom has 2 unpaired electrons (by ASE's table)."}, "notes_on_the_results": {"doubts": ["At the saddle on the terrace the curvature along the estimated path is +0.39 eV/Å² in RPBE, so it may be a shallow dip beside a slightly higher saddle."]}, "run_times": ["r²SCAN+rVV10 relaxation of a bulk metal in the DFT code (2 atoms): 14 s on 8 vCPUs (AMD EPYC).", "r²SCAN+rVV10 relaxation of a clean slab (108 atoms): 947 s on 16 vCPUs (AMD EPYC).", "RPBE relaxation of a bulk metal in the DFT code (2 atoms): 13 s on 8 vCPUs (AMD EPYC).", "RPBE relaxation of a clean slab, 2 runs (108 atoms): 73 to 461 s each on 16 vCPUs (AMD EPYC).", "search for sites and paths on the learned potential PET-OMat-S v1.0.0 (109 atoms): 510 s on 8 vCPUs (AMD EPYC).", "RPBE single points that steer the search in the DFT code, 8 runs (109 atoms): 31 to 40 s each on one H100.", "search for sites and paths on the learned potential PET-OMat-S v1.0.0, corrected to the DFT points so far, 9 runs (109 atoms): 238 to 1,304 s each on 8 vCPUs (AMD EPYC, Intel Xeon).", "RPBE points that settle a minimum, and its search for lower states, in the DFT code, 5 runs (109 atoms): 51 to 90 s each on one H100.", "RPBE points that settle a saddle, and its search for lower states, in the DFT code, 8 runs (109 atoms): 72 to 273 s each on one H100.", "RPBE single point of a clean slab, with the search for lower states, in the DFT code (108 atoms): 435 s on 16 vCPUs (AMD EPYC).", "RPBE states of a free atom in the DFT code (1 atoms): 22 s on 8 vCPUs (AMD EPYC).", "RPBE single points for the adatom's vibrations in the DFT code, 6 runs (109 atoms): 42 to 51 s each on one H100.", "r²SCAN+rVV10 single point of a clean slab, with the search for lower states, in the DFT code (108 atoms): 1,013 s on 16 vCPUs (AMD EPYC).", "r²SCAN+rVV10 states of a free atom in the DFT code (1 atoms): 112 s on 8 vCPUs (AMD EPYC).", "r²SCAN+rVV10 points that settle a minimum, and its search for lower states, in the DFT code, 4 runs (109 atoms): 92 to 178 s each on one H100.", "r²SCAN+rVV10 points that settle a saddle, and its search for lower states, in the DFT code, 6 runs (109 atoms): 159 to 398 s each on one H100.", "r²SCAN+rVV10 single points that steer the search in the DFT code, 2 runs (109 atoms): 52 to 54 s each on one H100."]}